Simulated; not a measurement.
{"material": "amorphous Hf₅₁Si₃₇Al₁₂ oxide", "family": "amorphous high-κ oxides", "design": {"base": "Hf", "second": "Al", "second_percent": 12, "third": "Si", "third_percent": 37, "fourth": null, "fourth_percent": 0, "nitrogen": 0}, "nominal_atomic_percent": {"Al": 4.08, "Hf": 17.35, "O": 65.99, "Si": 12.59}, "method": "One cell of this glass, which learned potentials quenched from the melt and DFT then relaxed. One cell's values scatter about the glass's. Springs kept the hot anions from pairing. So fast a quench leaves more disorder than a real glass has, and the composition may really crystallise or unmix. VASP then calculated the cells in r²SCAN+rVV10 at one k-point, without spin. A cell counts as relaxed if no force is over 0.15 eV/Å. A learned potential proposes how the ions follow a strain or a field, and directions in which it slides are pinned. That can leave one cell's modulus a fifth too high. The moduli are Voigt's averages, an upper bound. Neighbours are counted within 1.32 times the cation's usual distance to its three nearest anions, and their means are over the cations. The mean bond length averages each kind of bond's median. The formation energy is from the elements' crystals and molecules, whose runs had their own cutoff and k-meshes, with no correction. The electrons' responses are plain r²SCAN's. The spectrum is of independent electrons on a finer mesh, with the empty bands raised by HSE06's shift. Tauc's line is fitted where α is 30,000 to 200,000 per cm, and no gap is given where it ends well below the cells' lowest transitions. The index is at 633 nm, from ε∞ in a finite field, with that spectrum's dispersion.", "check_against_measurements": {"summary": "Against measurements on dense films and bulk glasses of oxides and oxynitrides, this method's mean error, and its root-mean-square error in a change, were: density 1% low and 5% (45 cases); Young's modulus 18% low and 21% (29 cases); index 1% high and 3% (34 cases); dielectric constant κ 3% low and 37% (76 cases); Tauc gap 13% low and 23% (31 cases, and 1 with no value). Over amorphous materials of all sorts, they were 1% high and 2% for 50 bond lengths, and 1% high and 13% for 53 coordination numbers. No formation energy or thermal conductivity was compared.", "properties": {"density": {"bar": "met", "least_change_taken_as_resolved": "12%"}, "Young's modulus": {"bar": "missed, with an error in a change of 21% (23% among films), against a bar of 11% and 64% for predicting no change", "least_change_taken_as_resolved": "26%"}, "refractive index": {"bar": "missed, with an error in a change of 4.1% among films, against a bar of 3.5% and 19% for predicting no change", "least_change_taken_as_resolved": "7%"}, "dielectric constant κ": {"bar": "missed, with an error in a change of 37% (45% among films), against a bar of 15% and 90% for predicting no change", "least_change_taken_as_resolved": "57%"}, "Tauc gap": {"bar": "missed, with an error in a change of 23%, against a bar of 9% and 39% for predicting no change", "least_change_taken_as_resolved": "26%"}, "mean bond length": {"bar": "missed, with an error in a change of 2.7% among films, against a bar of 2% and 22% for predicting no change", "least_change_taken_as_resolved": "4%"}, "mean coordination number": {"bar": "missed, with an error in a change of 13% (15% among films), against a bar of 10% and 69% for predicting no change", "least_change_taken_as_resolved": "17%"}}}, "atoms_in_the_cell": {"Al": 4, "Hf": 17, "O": 64, "Si": 12}, "density_g_per_cm3": 6.152, "youngs_modulus_gpa": 97.209, "mean_coordination": 5.182, "mean_bond_length_angstrom": 1.927, "formation_energy_ev_per_atom": -3.354, "static_dielectric_constant": 11.659, "refractive_index": 1.835, "tauc_gap_ev": 6.0, "bulk_modulus_gpa": 78.734, "shear_modulus_gpa": 37.555, "electronic_dielectric_constant": 3.293, "hse06_gap_between_levels_at_gamma_ev": 5.573, "failures": [], "structure_from_the_learned_potential": {"cubic_cell_side_angstrom": 10.728, "positions_angstrom": {"Al": [[9.049, 4.317, 5.4], [6.525, 8.125, 1.532], [3.949, 6.824, 2.064], [0.129, 6.532, 9.053]], "Hf": [[4.554, 2.875, 9.024], [5.974, 2.47, 1.511], [7.704, 4.903, 2.947], [0.914, 8.356, 3.181], [4.109, 6.73, 5.622], [8.443, 7.928, 4.029], [3.755, 4.031, 3.303], [6.322, 9.685, 6.581], [8.537, 8.97, 9.63], [0.136, 0.505, 0.374], [3.155, 10.678, 8.698], [9.735, 0.288, 5.202], [2.228, 5.099, 10.626], [0.839, 2.819, 5.629], [0.247, 3.205, 2.416], [8.447, 2.261, 10.593], [1.686, 8.477, 10.674]], "O": [[4.822, 8.451, 2.504], [1.562, 1.603, 1.432], [9.038, 0.099, 10.165], [7.925, 4.871, 7.154], [8.823, 5.401, 1.345], [0.371, 7.272, 7.128], [2.421, 3.285, 9.694], [6.799, 5.492, 9.576], [2.351, 7.565, 1.611], [1.774, 3.559, 3.843], [9.624, 2.505, 5.849], [7.716, 3.345, 1.455], [2.468, 5.902, 6.396], [8.261, 7.825, 0.564], [3.732, 1.563, 7.82], [5.756, 3.411, 7.524], [6.169, 2.498, 10.216], [1.292, 2.633, 7.491], [3.43, 10.581, 1.955], [7.268, 3.825, 5.058], [3.62, 9.059, 10.196], [0.749, 1.055, 4.747], [10.229, 9.985, 6.895], [6.239, 1.254, 3.288], [1.964, 6.814, 9.521], [7.085, 6.904, 2.813], [10.63, 8.602, 9.09], [5.048, 9.908, 8.373], [0.81, 4.434, 1.115], [0.493, 9.485, 1.371], [6.149, 0.866, 5.972], [9.794, 1.922, 1.371], [8.569, 6.053, 4.706], [2.031, 9.394, 7.565], [6.323, 9.073, 10.631], [2.679, 8.902, 3.941], [5.109, 7.318, 8.959], [8.666, 3.772, 9.385], [9.083, 6.472, 8.884], [0.032, 4.84, 5.993], [9.871, 7.421, 2.565], [4.49, 10.604, 4.339], [4.279, 4.905, 9.775], [0.013, 6.919, 0.173], [0.947, 6.867, 4.508], [0.55, 4.761, 9.045], [3.793, 1.17, 10.427], [5.746, 4.161, 2.708], [9.54, 3.949, 3.608], [4.414, 2.607, 4.649], [3.963, 6.088, 3.754], [10.195, 9.244, 4.235], [8.73, 0.735, 3.548], [3.354, 5.144, 1.575], [5.324, 6.729, 0.767], [7.254, 0.849, 1.165], [7.487, 9.068, 8.075], [5.495, 5.512, 6.089], [5.009, 8.401, 5.946], [1.559, 10.493, 9.949], [7.36, 9.396, 2.626], [3.915, 2.476, 1.889], [10.667, 2.134, 9.713], [7.837, 9.312, 5.357]], "Si": [[0.939, 6.205, 5.949], [0.923, 3.168, 8.956], [6.513, 4.306, 6.428], [5.116, 8.817, 9.59], [7.5, 0.281, 2.669], [8.156, 5.156, 8.777], [3.119, 1.233, 1.179], [3.894, 9.635, 3.198], [9.444, 6.825, 1.127], [5.284, 1.258, 4.678], [5.381, 6.077, 9.975], [0.493, 8.936, 7.548]]}}, "structure_relaxed_by_dft": {"cubic_cell_side_angstrom": 10.672, "positions_angstrom": {"Al": [[8.961, 4.299, 5.408], [6.526, 8.062, 1.526], [3.943, 6.791, 2.056], [0.145, 6.507, 8.991]], "Hf": [[4.509, 2.877, 8.964], [5.904, 2.458, 1.47], [7.654, 4.843, 2.934], [0.942, 8.333, 3.185], [4.01, 6.783, 5.565], [8.431, 7.893, 4.021], [3.717, 4.03, 3.31], [6.306, 9.686, 6.534], [8.477, 8.871, 9.571], [0.099, 0.478, 0.363], [3.143, 10.625, 8.648], [9.606, 0.31, 5.197], [2.194, 5.071, 10.571], [0.784, 2.811, 5.584], [0.222, 3.135, 2.414], [8.372, 2.231, 10.49], [1.689, 8.436, 10.617]], "O": [[4.842, 8.414, 2.507], [1.521, 1.561, 1.442], [8.968, 0.067, 10.08], [7.846, 4.889, 7.096], [8.845, 5.317, 1.373], [0.352, 7.239, 7.087], [2.395, 3.245, 9.648], [6.772, 5.465, 9.553], [2.361, 7.558, 1.629], [1.75, 3.552, 3.834], [9.508, 2.463, 5.87], [7.65, 3.315, 1.424], [2.443, 5.835, 6.388], [8.256, 7.744, 0.585], [3.727, 1.551, 7.756], [5.673, 3.462, 7.472], [6.143, 2.484, 10.112], [1.284, 2.579, 7.434], [3.385, 10.514, 2.032], [7.184, 3.831, 5.011], [3.628, 9.024, 10.147], [0.673, 1.082, 4.645], [10.181, 9.969, 6.886], [6.194, 1.255, 3.246], [1.981, 6.792, 9.443], [7.078, 6.847, 2.797], [10.598, 8.548, 9.062], [5.049, 9.881, 8.314], [0.804, 4.347, 1.104], [0.477, 9.42, 1.37], [6.221, 0.946, 5.949], [9.703, 1.901, 1.336], [8.54, 6.033, 4.707], [2.045, 9.325, 7.507], [6.347, 9.001, 10.547], [2.748, 8.768, 4.03], [5.087, 7.282, 8.881], [8.63, 3.751, 9.284], [9.032, 6.471, 8.842], [10.668, 4.805, 5.992], [9.868, 7.368, 2.578], [4.522, 10.549, 4.394], [4.238, 4.883, 9.724], [0.069, 6.835, 0.18], [0.958, 6.814, 4.486], [0.546, 4.735, 8.969], [3.781, 1.149, 10.411], [5.696, 4.144, 2.672], [9.487, 3.885, 3.64], [4.4, 2.622, 4.653], [3.946, 6.072, 3.727], [10.178, 9.21, 4.238], [8.689, 0.754, 3.493], [3.324, 5.125, 1.562], [5.296, 6.707, 0.757], [7.179, 0.832, 1.118], [7.464, 8.99, 7.99], [5.407, 5.549, 6.015], [5.051, 8.366, 5.9], [1.551, 10.438, 9.893], [7.354, 9.341, 2.6], [3.858, 2.471, 1.909], [10.588, 2.101, 9.645], [7.849, 9.352, 5.314]], "Si": [[0.921, 6.153, 5.929], [0.904, 3.134, 8.892], [6.418, 4.347, 6.365], [5.115, 8.778, 9.521], [7.457, 0.286, 2.624], [8.111, 5.145, 8.719], [3.085, 1.207, 1.214], [3.919, 9.568, 3.254], [9.444, 6.748, 1.145], [5.299, 1.294, 4.677], [5.345, 6.05, 9.913], [0.492, 8.897, 7.512]]}}, "run_times": ["melt and quench on the learned potential PET-MAD-S 1.6 (with VASP's single points, to correct its pressure), 6 runs (97 to 100 atoms): 5,259 to 11,950 s each on 4 vCPUs (AMD EPYC).", "r²SCAN+rVV10 relaxation in VASP, 6 runs (97 to 100 atoms): 222 to 685 s each on 16 vCPUs (AMD EPYC, Intel Xeon).", "r²SCAN response to a field in VASP, 4 runs (97 to 100 atoms): 669 to 1,585 s each on 16 vCPUs (AMD EPYC, Intel Xeon).", "r²SCAN+rVV10 force constants in VASP, 4 runs (97 to 100 atoms): 601 to 710 s each on 16 vCPUs (AMD EPYC, Intel Xeon).", "r²SCAN+rVV10 elastic constants in VASP, 6 runs (97 to 100 atoms): 646 to 1,254 s each on 16 vCPUs (AMD EPYC, Intel Xeon).", "HSE06 levels in VASP, 4 runs (97 to 100 atoms): 110 to 229 s each on 16 vCPUs (AMD EPYC, Intel Xeon).", "r²SCAN optical spectrum in VASP, 4 runs (97 to 100 atoms): 458 to 823 s each on 16 vCPUs (AMD EPYC)."]}